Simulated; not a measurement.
{"formula": "Ba2GaGeN", "space_group": "P2_1/m", "property": "vacancy", "of": {"defect": "Ga vacancy", "ends_as": "Ge on Ga's site beside a vacancy of Ge", "charge": 0}, "method": {"name": "r²SCAN+rVV10 supercell, relaxed in a fixed cell", "program": "dft", "known_error": "In 25 pure metals the vacancy's energy was 0.3 eV from the measured one on average and up to 1.1 eV off, and five vacancies other than O's in compounds with a gap were 0.2 to 1.1 eV too low; no alloy or metallic compound was checked, and of magnetic compounds only two oxides, whose O vacancies were 0.3 and 0.9 eV too high."}, "notes": ["It is in a supercell of 60 atoms that repeats every 11.1 Å.", "In the compound the chemical potential of Ga is at most its element's, and wherever it is lower, the vacancy costs less by as much.", "This functional tends to spread electrons that may really be localised, with a distortion and a deep level, and no starting structure was made to localise a single one.", "Only the neutral defect was calculated, though in a crystal with a gap a charged one may cost less."], "caution": "Some of these results are doubtful; see the notes after them.", "structure": {"cell": {"a": 7.246, "b": 4.184, "c": 9.265, "beta": 108.86}, "sites": [["Ba", "2e", 0.1887, 0.25, 0.3819], ["Ba", "2e", 0.2033, 0.25, 0.9609], ["Ga", "2e", 0.5398, 0.25, 0.754], ["Ge", "2e", 0.6575, 0.25, 0.297], ["N", "2e", 0.8146, 0.25, 0.8281]], "relaxed_in": "r²SCAN+rVV10", "starting_structure": "a measured one from the Crystallography Open Database"}, "values": {"formation_energy_with_its_atom_put_in_its_element_eV": 2.09, "the_same_with_no_atom_moved_eV": 3.53, "element_as": "α-Ga (space group Cmce)", "change_of_net_moment_muB": null}, "ground_state": {"method": "r²SCAN+rVV10", "program": "dft", "energy_above_hull_meV_per_atom": 0, "magnetic_order": "none"}, "notes_on_the_results": {"notes": ["Relaxing moves the nearest atom, N, by 0.03 Å inwards. One Ge atom moves into the empty site and leaves its own, so the defect is an antisite beside a vacancy of Ge. The distances that shorten by 0.4 Å or more, to under 3.6 Å, are 1 Ba–Ge from 3.73 to 3.21 Å, 1 Ge–N from 3.85 to 1.86 Å, 1 Ba–Ge from 5.60 to 3.28 Å, 1 Ba–Ge from 5.60 to 3.49 Å and 1 Ge–Ge from 4.18 to 2.53 Å.", "It has no moment in this cell, where both spins share an odd number of electrons equally, though a lone vacancy would have at least one unpaired. The crystal's gap in r²SCAN+rVV10 is 0.10 eV, and the vacancy leaves 3.0 electrons in the conduction band or near it. Electrons or holes crowd the band of so small a cell, and an estimate of that, 0.15 eV, has been taken off the energy. Even so, the vacancy's energy can lie 0.5 eV from a lone one's.", "A learned potential (PET-OMat) gave DFT its first guess, and found no other low minimum by pushing the atoms around this vacancy. The potential also relaxed nearby atoms of other elements into the empty site. Only its lowest result was a further starting structure for DFT, with one Ge moved in from 2.5 Å away. That led to the lowest form. A form with the site still empty could persist behind a barrier, which wasn't calculated. Such a search can miss a still lower form. Also relaxed: the same site from its first guess, 0.98 eV higher (its largest move is N's 0.34 Å).", "The remaining notes are on the crystal's structure and ground state.", "In r²SCAN+rVV10, a gap as narrow as this crystal's is often half the real one, or less."]}, "run_times": {"this_property": ["The learned potential PET-OMat, relaxations of a supercell with a vacancy (59 atoms, 1 defect position): 39 s on 16 vCPUs (AMD EPYC).", "r²SCAN+rVV10 relaxation in a fixed cell, 4 runs (59 atoms, 8 k-points): from 51 s (spin-polarised, 4 steps) to 2.4 min (6 steps) on 16 vCPUs, summing to 6.8 min.", "r²SCAN+rVV10 single point, 7 runs: from 18 s (10 atoms, 216 k-points) to 7.5 min (59 atoms, 36 k-points, spin-polarised) on 16 vCPUs, summing to 14 min.", "r²SCAN+rVV10 single point (10 atoms, 48 k-points): 23 s on 4 vCPUs (Intel Xeon).", "r²SCAN+rVV10 relaxation in a fixed cell, 2 runs (8 k-points): 52 s (60 atoms, 4 steps) and 92 s (59 atoms, 10 steps) on 16 vCPUs (Intel Xeon).", "r²SCAN+rVV10 single point, 4 runs (59 atoms): from 76 s (8 k-points, spin-polarised) to 4.9 min (36 k-points) on 16 vCPUs (Intel Xeon), summing to 9.9 min.", "r²SCAN+rVV10 single point (59 atoms, 8 k-points): 2.0 min on 4 vCPUs (Intel Xeon).", "Together these used 9.2 vCPU-hours.", "Its runs, timed or not, include those on the perfect crystal, but not any shared ones behind its element's energy.", "Besides those, the learned potential PET-OMat, relaxations with an atom of another element moved into the empty site: 10 min on 16 vCPUs (AMD EPYC), for 64 vacancies at once."]}}